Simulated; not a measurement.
{"formula": "ScCr2B6", "space_group": "Immm", "property": "Bader charges", "method": {"name": "r²SCAN, with Bader's analysis of the density", "program": "our DFT code", "known_error": "In our tests on over 100 crystals, our DFT code's and VASP's mean charges of an element differed by 0.01 e in the median, and by about 0.3 e at most, in perchlorates, where our DFT code's match a calculation with all the electrons."}, "notes": ["Sites are numbered by element in the order of the structure's list, and are given only where an element's atoms differ by 0.05 e or more.", "A Bader charge is not an oxidation state: in a salt it's usually smaller, and in an alloy it also counts how the atoms share the space.", "Our own script averages the atoms' charges, and gives any maximum of the density on a bond between two like atoms of a non-metal or metalloid to those atoms.", "Electrons between the atoms, as in an electride, count as an atom's unless the density has a maximum there.", "The remaining notes are on the crystal's structure and ground state.", "r²SCAN puts the magnetic metals Cr, Fe and Co too low in energy beside many of their compounds, so one that has been made can seem unstable, most of all where that element is among its competing phases."], "caution": "The crystal's structure or ground state is in some doubt; see the notes after the results.", "values": {"mean_charges_e": {"Sc": 1.65, "Cr": 0.93, "B": -0.59}, "charges_of_unlike_sites_e": {"B1": -0.66, "B2": -0.55}, "mean_basin_volumes_Å3": {"Sc": 10.5, "Cr": 8.4, "B": 8.6}}, "structure": {"cell": {"a": 3.01, "b": 6.365, "c": 8.242}, "sites": [["Sc", "2a", 0, 0, 0], ["Cr", "4j", 0.5, 0, 0.3469], ["B", "4h", 0, 0.1485, 0.5], ["B", "8l", 0, 0.2418, 0.3052]], "relaxed_in": "r²SCAN", "starting_structure": "a calculated one from the Alexandria database"}, "ground_state": {"method": "r²SCAN", "program": "our DFT code", "energy_above_hull_meV_per_atom": 105, "magnetic_order": "antiferromagnetic", "kind_of_order_is_decided_in_this_method": false}, "notes_on_the_results": {"notes": ["The remaining notes are on the crystal's structure and ground state.", "The magnetic order is undecided, since the lowest states are too close to rank with confidence. DFT often gives a metal weak moments that the real one lacks, so this one's may not be real."]}, "run_times": {"this_property": ["Our DFT code, r²SCAN single point with Bader charges (18 atoms, 576 k-points, spin-polarised): 51 s on 16 vCPUs (AMD EPYC)."]}}